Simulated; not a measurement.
{"formula": "LaVO4", "space_group": "P2_1/c", "property": "the electronic and static permittivities, Born charges and optical vibrations at Γ", "method": {"name": "the dielectric response, starting from the crystal as relaxed in PBE", "program": "our DFT code", "run_in": "PBE", "as_run": ["Our DFT code calculated the response to a field and the vibrations at Γ by perturbation theory in PBE, for the relaxed crystal."], "by_quantity": ["birefringence: PBE, of the electrons alone, at long wavelengths; in size", "refractive index: PBE, of the electrons alone, at long wavelengths"], "in_general": "Perturbation theory gives the electronic permittivity and, except in most magnets, the Born charges. Where it can't take the ground state's functional, another stands in. Harmonic vibrations give the ions' part. Against measurements, r²SCAN's electronic permittivity was typically 5% off (HSE06's 2%), at worst 31% high or 66% low, and the top frequency 3%. Across 120 crystals, r²SCAN's static permittivity was typically 4% off below 20, and 21% above. Our DFT code gives the electrons' response and force constants. A repeat uses VASP. Our own scripts take slopes where runs give only forces or Berry phases, impose symmetry and sum rules, find the modes, and apply Gonze and Lee's formulas."}, "notes": ["Our DFT code calculated the response to a field and the vibrations at Γ by perturbation theory in PBE, for the relaxed crystal."], "values": {"electronic_permittivity": 4.45, "static_permittivity": 17.5, "refractive_index": 2.11, "birefringence": 0.159, "lowest_optical_vibration_at_Γ_in_cm⁻¹": 66, "highest_vibration_at_Γ_without_the_longitudinal_shift_in_cm⁻¹": 865, "highest_vibration_at_Γ_with_the_longitudinal_shift_in_cm⁻¹": 905}, "structure": {"cell": {"a": 6.76, "b": 7.342, "c": 8.457, "beta": 125.51}, "sites": [["La", "4e", 0.1799, 0.1545, 0.2793], ["V", "4e", 0.3126, 0.6632, 0.1991], ["O", "4e", 0.1136, 0.6561, 0.6143], ["O", "4e", 0.177, 0.0025, 0.7525], ["O", "4e", 0.346, 0.6019, 0.0212], ["O", "4e", 0.3926, 0.2176, 0.1174]], "relaxed_in": "PBE", "starting_structure": "a measured one from the Crystallography Open Database"}, "notes_on_the_results": {"notes": ["Electronic permittivity ε∞, with the ions held: 4.30 along b, and from 4.19 to 4.87 in the plane of a and c, with a mean of 4.45. Well below the gap and above the vibrations, the mean gives a refractive index of 2.110, and the birefringence is 0.159.", "Born charges in e, as means over directions: La +4.64 (principal values +4.29, +4.50 and +5.14), V +3.65 (principal values +3.13, +3.35 and +4.47), O1 −2.13 (principal values −3.58, −1.70 and −1.11), O2 −2.14 (principal values −3.74, −1.88 and −0.82), O3 −1.99 (principal values −3.61, −1.41 and −0.94), O4 −2.03 (principal values −3.53, −1.81 and −0.75).", "Static permittivity, with the ions free and the cell held: 15.9 along b, and from 15.6 to 21.0 in the plane of a and c, with a mean of 17.5. Of the 13.0 that the ions add to the mean, 3.32 comes from the vibration at 155 cm⁻¹ (kinetic energy 45% La, 40% O and 15% V), 1.67 from that at 145 cm⁻¹ (57% O, 27% La and 16% V) and 1.52 from that at 157 cm⁻¹ (40% O, 34% V and 27% La). The lowest vibration that adds 0.1 or more is at 76 cm⁻¹ (80% La and 12% O), and adds 0.27. The polar vibrations' mean frequency, weighted by what each adds and taken over inverse squares, is 139 cm⁻¹.", "Optical vibrations at Γ, without the longitudinal shift, run from 66 to 865 cm⁻¹, and number 69. The lowest one's kinetic energy is 73% La and 21% O, and the highest one's 79% O and 21% V. With the field that a long polar wave brings, the highest frequency in any direction is 905 cm⁻¹, and that vibration's kinetic energy is 67% O and 33% V."]}, "run_times": {"this_calculation": ["Our DFT code, PBE DFPT Γ-point phonons, permittivity and Born charges with their ground state (24 atoms, 30 k-points): 8.2 min on 16 vCPUs (Intel Xeon)."]}}